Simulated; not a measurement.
{"formula": "SrUS2F", "space_group": "P4/nmm", "property": "magnetic ground state among collinear orders", "method": {"name": "r²SCAN", "program": "dft", "known_error": "On compounds of Ce, Yb and the actinides in our tests, it told rightly whether a magnet has a net moment or is an antiferromagnet in 29 of 41, and gave moments to 30 of 43 that have no magnetic order. Its competing phases and elements may have used any of our builds. Put on one zero, their energies agreed within 0.13 meV per atom in nine of ten, but about one magnetic run in fifty ended in another state."}, "notes": ["The moments are spins alone, and a site's is that within a sphere whose radius is about 0.4 of its atom's shortest bond.", "A label such as S2 counts that element's sites, in the structure's order.", "The values with spin–orbit coupling rest on a further run, with no atom moved and the spins started along c. All the others leave it out. A small change in an actinide's spin doesn't show that the coupling matters little.", "A partly filled 5f shell has several states in r²SCAN, and a calculation can end in one that is up to 0.1 eV per atom above the lowest, with another gap and another ranking of the magnetic orders.", "The moments on uranium are the spins alone, without the orbital moment, which opposes the spin and is usually as large or larger. The real moments on uranium, and their order, may be quite different, or they may vanish.", "r²SCAN puts the filled 5f levels of uranium too high and the empty ones too low, which can close a gap.", "The ground state's two gaps alone don't show whether spin–orbit coupling has inverted the bands.", "r²SCAN can give a metal moments that are too large, or that the real one lacks, and can choose the wrong order."], "caution": "Some of these results are doubtful; see the notes after them.", "structure": {"origin_choice": 2, "cell": {"a": 4.007, "c": 13.97}, "sites": [["Sr", "2c", 0.25, 0.25, 0.1033], ["U", "2c", 0.25, 0.25, 0.6172], ["S", "2c", 0.25, 0.25, 0.4052], ["S", "2c", 0.25, 0.25, 0.8009], ["F", "2a", 0.75, 0.25, 0]], "relaxed_in": "r²SCAN", "starting_structure": "a calculated one from the Alexandria database"}, "values": {"magnetic_order": "antiferromagnetic", "kind_of_order_is_decided_in_this_method": true, "net_moment_μB_per_formula_unit": 0.0, "site_moments_μB": {"U": [2.26, -2.26], "S2": [0.05, -0.05]}, "with_spin_orbit": {"sizes_of_spin_moments_μB": {"U": 2.11}}, "without_it_on_the_same_k_points": {"sizes_of_spin_moments_μB": {"U": 2.26}}, "list_of_orders": [{"order": "the ground state's order (spins opposed in half of the U–U pairs at 4.02 Å, half at 4.40 Å, all at 5.69 Å and half at 11.06 Å)", "energy_meV_per_magnetic_atom": -0.4}, {"order": "spins opposed in none of the U–U pairs at 4.02 Å, none at 4.40 Å, none at 5.69 Å and all at 11.06 Å", "energy_meV_per_magnetic_atom": 0.0}, {"order": "parallel spins", "energy_meV_per_magnetic_atom": 0}, {"order": "spins opposed in none of the U–U pairs at 4.02 Å, all at 4.40 Å, none at 5.69 Å and none at 11.06 Å", "energy_meV_per_magnetic_atom": 3.2}]}, "ground_state": {"method": "r²SCAN", "program": "dft", "energy_above_hull_meV_per_atom": 63}, "notes_on_the_results": {"notes": ["By their coarse meshes of k-points, the list's energies can be several meV off.", "Spins are opposed in half of the U–U pairs at 4.01 Å and in half at 4.33 Å. The spins form alternating (102) layers, 3.5 Å apart. The pairs that S bridges at over 140° are U–S–U at 5.67 Å (167°), all opposed.", "This is the lowest state found from 12 collinear starts. The list's distances and energies, per U, are from rougher runs with fewer k-points, on the structure relaxed from parallel spins. With the two compared states relaxed and with the full k-points, this state lies 11.6 meV per U below parallel spins. The list leaves out further states, from +3.3 up.", "In its magnetic order, a distortion strains the crystal by up to 0.9% and shifts atoms by up to 0.01 Å, which is averaged out in the structure that is given.", "The ground state's bands, in r²SCAN, touch or overlap only slightly, and that functional can close a real gap."]}}